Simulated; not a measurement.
{"formula": "PdPtBr6", "space_group": "P-31m", "property": "Bader charges", "method": {"name": "r²SCAN+rVV10, with Bader's analysis of the density", "program": "our DFT code", "known_error": "In our tests on over 100 crystals, our DFT code's and VASP's mean charges of an element differed by 0.01 e in the median, and by about 0.3 e at most, in perchlorates, where our DFT code's match a calculation with all the electrons."}, "notes": ["A Bader charge is not an oxidation state: in a salt it's usually smaller, and in an alloy it also counts how the atoms share the space.", "Our own script averages the atoms' charges, and gives any maximum of the density on a bond between two like atoms of a non-metal or metalloid to those atoms.", "The values leave out spin–orbit coupling.", "The remaining notes are on the crystal's structure and ground state.", "Without a U, the gap in r²SCAN+rVV10 of a compound with moments on an open d shell can be several times too narrow.", "r²SCAN+rVV10 can choose the wrong magnetic order, or give one to a crystal that really has none."], "structure": {"cell": {"a": 6.385, "c": 6.415}, "sites": [["Pd", "1a", 0, 0, 0], ["Pt", "1b", 0, 0, 0.5], ["Br", "6k", 0.3134, 0, 0.2689]], "relaxed_in": "r²SCAN+rVV10", "starting_structure": "a calculated one from the Alexandria database"}, "values": {"mean_charges_e": {"Pd": 0.64, "Pt": 0.65, "Br": -0.22}, "mean_basin_volumes_Å3": {"Pd": 16.7, "Pt": 15.8, "Br": 32.2}}, "ground_state": {"method": "r²SCAN+rVV10", "program": "our DFT code", "energy_above_hull_meV_per_atom": 37, "magnetic_order": "antiferromagnetic"}, "notes_on_the_results": {"notes": ["The remaining notes are on the crystal's structure and ground state.", "The crystal's relaxation began in space group C2/m with 8 atoms in the primitive cell, and ended within 0.03 Å of the higher symmetry of space group P-31m."]}, "run_times": {"this_property": ["Our DFT code, r²SCAN+rVV10 single point with Bader charges (16 atoms, 96 k-points, spin-polarised): 45 s on 16 vCPUs (Intel Xeon)."]}}